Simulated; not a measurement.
{"step": "Ru(CH2CHCH2)2(cod)* → Ru(CH2CHCH2)(CH2CHCH)(cod)* + H*", "covered_by": "CH2CHCH2*, 3 in the cell, or 1.9 a nm²", "abbreviations": {"cod": "1,5-cyclooctadiene, C8H12"}, "face": "Ru(0001)", "about": "Part of a network of reactions for the thermal atomic layer deposition of Ru on itself. The slab was cut from the crystal at rev-vdW-DF2's lattice (a = 2.711, c = 4.276 Å), and is 6.4 Å thick, with its lowest 50% of atoms held. In rev-vdW-DF2's tests of this slab with Cl, CO and an adatom, a finer k-mesh than the energies' moved an energy of adsorption by up to 0.01 eV (0.5%), a wider cell (where the site was the same) by 0.01 eV (0.6%), and more held layers by 0.07 eV (3.3%), where the percentages are of those energies' mean size.", "method": "Plane-wave PAW DFT in our DFT code. rev-vdW-DF2 made the structures and vibrations, from starts that learned potentials proposed, and r²SCAN+rVV10, optB88-vdW and RPBE are single points on those structures. optB88-vdW is close kin to rev-vdW-DF2, so their agreement shows little. RPBE has no dispersion, so it binds large fragments too weakly, to the slab and to each other. A star marks what is adsorbed. Energies are electronic, with no zero-point energy unless they say so. PET-MAD ran with D3 dispersion. The slab is Ru100, with its lowest 50 atoms held, in a cell of 1.59 nm² by 27.5 Å, with a dipole correction. Its k-mesh is 2×2 shifted for structures and 3×3 shifted for energies, which are extrapolated from a Gaussian smearing of 0.2 eV. Each energy had a search for lower electronic states. rev-vdW-DF2's also tested for a magnet, and the other methods have spin only where it found one. In a bond or a structure the slab's atoms are marked (s) and the layer's (l), and z is from the slab's highest atom under the layer alone. Atoms count as bonded within 1.22 times the sum of their covalent radii plus 0.1 Å, and hollows of different stacking aren't told apart. Wavenumbers are with the slab held still, so by the reduced mass the stretch of a bond to one of its atoms is too low, by up to about half where that atom is much the lighter. The layer is held still too, so the stretch of a heavy atom's bond to one of its light atoms can be several times too low. The layer's copies are spectators, and whatever the equation names is added to them. Every structure has that same count, which stay whole on the slab but are arranged anew, and its energy is taken against the layer alone, as its own search arranged it, which needn't be the lowest way. What is added can squeeze the spectators into the rest of a small cell, which can cost more than on a wide face at this coverage. Only a metal atom that is added, bare or in a complex, may bond to spectators, and not if one of its ligands is their like. Any other bond to one counts as another species, and so as another step. Whether such a layer would form, or last at a process's temperature, isn't tested here. Each reactant and product is at its lowest found, in a cell of its own with the whole layer. But Ru(CH2CHCH2)2(cod)* was sought by landing the free molecule, so a lower form may lie behind a barrier. A path may pass through such a form, and the values still count from the given one.", "the_layer_alone_in_rev-vdW-DF2": {"copies_by_their_bonds": {"C to 1 Ru (×2); C to 2 Ru": 3}}, "search": "The learned potential PET-MAD began 18 scans and 40 guesses with the bonds half made, tried tops in 64 further arrangements of the spectators, and refined the lowest. DFT tried 3 of its lowest paths, and a lower one may exist. Moves between sites, of the spectators too, are taken to be faster than the step.", "known_errors": ["Against 15 barriers of small molecules on Ru, Rh, Ir and NiAl, derived from measurements (three are those of functionals that match molecular beams, one of them RPBE), the mean absolute error was 0.41 eV (46% of the mean size) in rev-vdW-DF2, 0.50 (55%) in r²SCAN+rVV10, 0.35 (39%) in optB88-vdW and 0.16 (18%) in RPBE. On average rev-vdW-DF2 put the 7 from the gas 0.56 eV (77%) too low, the 5 splittings on the surface 0.29 eV (31%) too low and the 3 recombinations 0.28 eV (22%) too high. In rev-vdW-DF2, 29 differences between them of over 0.2 eV (0.87 on average) were 58% off, and 86% had the right sign. So rev-vdW-DF2 missed our pass mark (0.2 eV and 25%, with differences under 50% off and 85% right in sign). RPBE met it. Trends between faces are barely tested. No measured case had a halogen, a precursor or a large ligand, or was on Mo or a silicide.", "In all 26 whole reactions that were checked against tabulated enthalpies (of metal halides, carbonyls and RuO₄), all four methods put the way from the gaseous precursor to the film too far uphill, by a mean 1.6 to 1.9 eV a molecule (47% to 57% of the mean size). Their spread doesn't show this error, and how it's shared among the steps is unknown.", "That check is of clean faces. Among spectators only two values were checked, water's binding among O on Ru and CO's barrier to burning among O on Rh (with 0.44 of a layer, against the measured 0.5), and the mean absolute error was 0.18 eV (20% of the mean size) in rev-vdW-DF2, 0.33 (37%) in r²SCAN+rVV10, 0.18 (21%) in optB88-vdW and 0.27 (30%) in RPBE. These are too few for a pass.", "A lower arrangement may exist. A fragment that is no step's reactant has seldom had such a start.", "Of 161 random states and tops on covered faces, a search twice as long from another seed found one lower by over 0.1 eV for 29 (18%), by 1.12 eV at most, and only a higher one for 25. It found one for 1 of the 2 that had none.", "In 14 random cases with no spin in the narrower cells, VASP's r²SCAN+rVV10 gave the saddles' heights over their two ends within 0.008 eV of this program's on average (1.0% of their mean size), and 0.04 eV at worst."], "outcome": "The top is a saddle that was converged on DFT's forces, with a negative curvature along its mode. DFT relaxations from its two sides gave the structures before and after it. Those could stop at 0.05 eV/Å, so either may be a shelf and no true minimum.", "top_above_the_reactants_eV": {"covered": {"rev-vdW-DF2": 0.19, "r²SCAN+rVV10": 0.14, "optB88-vdW": 0.26, "RPBE": 0.43, "range": "0.29 eV, 114% of their mean size (0.12 eV without RPBE)"}, "clean": {"rev-vdW-DF2": 0.21, "r²SCAN+rVV10": 0.23, "optB88-vdW": 0.25, "RPBE": 0.24}}, "top_above_the_free_molecule_eV": {"covered": {"rev-vdW-DF2": -1.1, "r²SCAN+rVV10": -1.47, "optB88-vdW": -1.1, "RPBE": 1.15, "range": "2.62 eV, 217% of their mean size (0.37 eV without RPBE)", "signs": "differ, but only by RPBE's"}, "clean": {"rev-vdW-DF2": -1.26, "r²SCAN+rVV10": -1.66, "optB88-vdW": -1.2, "RPBE": 0.72}}, "rise_of_the_top_from_the_clean_face_eV": {"rev-vdW-DF2": 0.17, "r²SCAN+rVV10": 0.19, "optB88-vdW": 0.1, "RPBE": 0.43, "range": "0.33 eV, 148% of their mean size (0.09 eV without RPBE)", "signs": "agree"}, "rates": {"about": "By transition-state theory, at kT/h over the highest in free energy of the top and the two sides, with no tunnelling, diffusion or count of equivalent paths. Where two fragments meet, a constant is per site, and is to be multiplied by both coverages. The adsorbate's atoms vibrate harmonically on a rigid slab, with imaginary modes and those under 50 cm⁻¹ raised to that, which understates the entropy of what is loosely bound. They leave out the layer's own vibrations and the entropy of its arrangements. The products apart have no energy here, so no rise to them is counted.", "°C": [200, 300, 400], "forward": {"rev-vdW-DF2_zero_point_change_to_the_top_eV": -0.13, "rev-vdW-DF2_prefactor_over_the_top_at_300_°C_per_s": "5.3e+12", "log10_rate_constant_per_s": {"rev-vdW-DF2": [12.1, 12.3, 12.4], "r²SCAN+rVV10": [12.5, 12.6, 12.7], "optB88-vdW": [11.3, 11.6, 11.8], "RPBE": [9.5, 10.1, 10.5], "range": [3.0, 2.5, 2.2], "range_without_RPBE": [1.2, 1.0, 0.9]}}, "from_the_gas": {"about": "Of an ideal gas that is trapped at every collision, and then either leaves or takes this step, on 15 sites a nm². It assumes a free way to where the path begins, which may be a ready hole in the layer, so the real chance may be orders of magnitude lower.", "collisions_per_site_and_s_at_10_Pa": [4700.0, 4300.0, 4000.0], "log10_chance_per_collision_if_the_way_in_is_free": {"rev-vdW-DF2": [0.0, 0.0, 0.0], "r²SCAN+rVV10": [0.0, 0.0, 0.0], "optB88-vdW": [0.0, 0.0, 0.0], "RPBE": [-15.4, -13.5, -12.1], "range": [15.4, 13.5, 12.1], "range_without_RPBE": [0.0, 0.0, 0.0]}}}, "in_rev-vdW-DF2": {"apart": {"Ru(CH2CHCH2)2(cod)*": "C to 1 Ru; C to 3 Ru; H to 1 Ru (×2)"}, "along_the_path": {"before": {"eV_against_the_top_on_the_structures_mesh": -0.19, "parting_C15–H16_Å": 1.16, "bonded": "C to 1 Ru; C to 3 Ru; H to 1 Ru (×2)"}, "top": {"eV_against_the_top_on_the_structures_mesh": 0.0, "parting_C15–H16_Å": 1.53, "bonded": "C to 1 Ru; C to 3 Ru; H to 1 Ru (×2)"}, "after": {"eV_against_the_top_on_the_structures_mesh": -0.67, "parting_C15–H16_Å": 3.07, "bonded": "C to 1 Ru; C to 3 Ru; H to 3 Ru; H to 1 Ru"}}, "at_the_top": {"bonds_to_the_slab_Å": {"C13–Ru(s)": [2.38], "C15–Ru(s)": [2.08, 2.23, 2.23], "H16–Ru(s)": [1.68], "H17–Ru(s)": [1.92]}, "own_bonds_Å": {"Ru1–C2": 2.2, "Ru1–C5": 2.17, "C2–C5": 1.42, "Ru1–C7": 2.22, "C5–C7": 1.41, "Ru1–C10": 2.14, "Ru1–C13": 2.31, "C10–C13": 1.45, "C13–C15": 1.46, "C15–H17": 1.17, "Ru1–C18": 2.22, "Ru1–C20": 2.22, "C18–C20": 1.41, "C20–C22": 1.51, "C22–C25": 1.53, "Ru1–C28": 2.22, "C25–C28": 1.52, "Ru1–C30": 2.21, "C28–C30": 1.41, "C30–C32": 1.51, "C18–C35": 1.52, "C32–C35": 1.54}, "bader_charge_e": -0.34, "bader_charges_e": {"Ru1": 0.74, "C2": -0.1, "C5": -0.07, "C7": -0.13, "C10": -0.12, "C13": -0.14, "C15": -0.37, "C18": -0.1, "C20": -0.11, "C22": 0.04, "C25": 0.04, "C28": -0.14, "C30": -0.08, "C32": 0.06, "C35": 0.05}, "work_function_eV": {"the_layer_alone": 4.36, "with_it": 3.87}, "wavenumbers_cm-1": "812i 33 43 56 62 87 104 147 175 189 210 225 248 267 269 285 314 315 330 342 348 376 381 397 403 442 467 471 477 496 564 580 606 681 689 768 772 776 783 794 816 821 831 851 859 866 877 908 909 931 946 955 965 969 977 978 986 999 1005 1059 1070 1084 1132 1158 1161 1171 1196 1200 1204 1206 1210 1226 1269 1284 1295 1317 1336 1348 1351 1379 1389 1414 1425 1427 1450 1456 1461 1463 1481 1777 2264 2699 2799 2889 2896 2945 2953 2957 2961 2968 2984 3003 3016 3024 3025 3036 3037 3040 3056 3094 3104", "to_the_nearest_spectators_Å": ["H12–H(l) 2.14", "H8–H(l) 2.44", "C22–H(l) 2.82"], "structure_Å": "Ru1 0.00 0.00 4.22; C2 -0.80 -0.90 6.06; H3 -0.11 -0.69 6.88; H4 -1.85 -0.71 6.29; C5 -0.50 -1.91 5.10; H6 -1.32 -2.44 4.60; C7 0.82 -2.02 4.61; H8 1.00 -2.66 3.74; H9 1.68 -1.92 5.28; C10 -1.87 -0.22 3.21; H11 -2.28 0.73 2.84; H12 -2.63 -0.83 3.72; C13 -0.97 -0.94 2.34; H14 -0.84 -2.02 2.47; C15 0.03 -0.28 1.50; H16 1.40 -0.92 1.73; H17 0.14 0.84 1.80; C18 1.67 0.67 5.52; H19 1.97 -0.18 6.15; C20 2.12 0.66 4.19; H21 2.74 -0.18 3.86; C22 2.28 1.92 3.36; H23 3.22 2.44 3.61; H24 2.40 1.61 2.29; C25 1.08 2.87 3.45; H26 1.24 3.66 4.21; H27 0.98 3.40 2.48; C28 -0.24 2.15 3.71; H29 -0.95 2.24 2.88; C30 -0.78 1.91 4.99; H31 -1.87 1.83 5.06; C32 -0.11 2.31 6.28; H33 -0.25 3.40 6.45; H34 -0.63 1.81 7.11; C35 1.38 1.94 6.31; H36 1.99 2.77 5.92; H37 1.70 1.80 7.35; Ru(s) -1.46 -1.02 0.01; Ru(s) -0.10 1.33 -0.04; Ru(s) 1.31 -1.06 0.06; H(l) -3.17 -2.51 2.50; H(l) 1.61 -4.67 2.50; H(l) 4.70 0.69 2.62"}}, "notes": ["In RPBE the reactant lies above the free molecule at this structure, so barriers and rates from that state mean little there."], "doubts": ["The barrier to getting through the layer from the gas has no estimate here, and may be what limits this step.", "Some of these results are doubtful; see the notes after them."], "notes_on_the_results": {"doubts": ["On PET-MAD 13 of 112 starts of Ru(CH2CHCH2)2(cod)* on the clean face broke up, so it may split as it lands. Its state is only the lowest that stayed whole."]}, "run_times": ["a search for a fragment's layers with the learned potential PET-MAD (212 atoms): 12,002 s on 16 vCPUs (Intel Xeon).", "anneals by molecular dynamics, and relaxations with a learned potential, and not DFT (124 atoms): 135 s on one shared H100.", "relaxations with a learned potential, and not DFT (124 atoms): 1 s on one shared H100.", "rev-vdW-DF2 relaxation of a slab in our DFT code, 4 runs (124 atoms): 267 to 619 s each on 16 vCPUs (Intel Xeon).", "rev-vdW-DF2 single point on a slab in our DFT code, with a search for lower electronic states, 4 runs (124 to 161 atoms): 49 to 1,656 s each on 16 vCPUs (AMD EPYC, Intel Xeon).", "a search for a fragment's poses with the learned potential PET-MAD (137 atoms): 1,658 s on 16 vCPUs (Intel Xeon).", "a search for a step's saddles with the learned potential PET-MAD, 2 runs (137 to 161 atoms): 1,523 to 1,993 s each on 16 vCPUs (Intel Xeon).", "a search for a fragment's poses among spectators with the learned potential PET-MAD (161 atoms): 582 s on 16 vCPUs (AMD EPYC).", "rev-vdW-DF2 search for a saddle and its ends in our DFT code, with the learned potential PET-MAD choosing the steps (161 atoms): 4,007 s on 16 vCPUs (Intel Xeon).", "r²SCAN+rVV10 single point on a slab in our DFT code, with a search for lower electronic states, 2 runs (124 to 161 atoms): 367 to 1,626 s each on 16 vCPUs (AMD EPYC, Intel Xeon).", "optB88-vdW single point on a slab in our DFT code, with a search for lower electronic states, 2 runs (124 to 161 atoms): 136 to 197 s each on 16 vCPUs (AMD EPYC).", "RPBE single point on a slab in our DFT code, with a search for lower electronic states, 2 runs (124 to 161 atoms): 111 to 112 s each on 16 vCPUs (AMD EPYC).", "rev-vdW-DF2 force constants of an adsorbate by finite differences in our DFT code, 7 runs (161 atoms): 1,203 to 2,601 s each on 16 vCPUs (AMD EPYC, Intel Xeon)."]}